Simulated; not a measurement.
{"formula": "NiRuPt6", "space_group": "C2/m", "property": "electric field gradients and quadrupole couplings", "method": {"name": "r²SCAN", "program": "our DFT code", "known_error": "These runs use our DFT code's usual PAW data, as the ground state did."}, "notes": ["The gradients are for atoms at rest. Vzz is the tensor's principal value of largest size. A coupling is the size of eQVzz/h, for the isotope's tabulated quadrupole moment Q (Stone, IAEA, INDC(NDS)-0833, 2021). A site's number counts its element's sites in the structure's order.", "Spin–orbit coupling is left out, which can move the gradients at and beside Pt. In our tests it moved some heavy elements' by next to nothing, and Bi's in Bi₂Se₃ by over half.", "The gradients are those of the magnetic state, whose order, uneven filling of the orbitals or slight distortion can give a site a gradient or an asymmetry that the structure's symmetry forbids. Where it makes a site's atoms differ, the largest is given. An NQR line leaves out the hyperfine field of that order, which would split it.", "The remaining notes are on the crystal's structure and ground state.", "The magnetic orders were compared without spin–orbit coupling, which is strong on Ru, and can change which is lowest.", "r²SCAN can give a metal moments that are too large, or that the real one lacks, and can choose the wrong order."], "caution": "Some of these results are doubtful; see the notes after them.", "structure": {"cell": {"a": 8.703, "b": 3.883, "c": 7.802, "beta": 116.91}, "sites": [["Ni", "2a", 0, 0, 0], ["Ru", "2c", 0, 0, 0.5], ["Pt", "4i", 0.2491, 0, 0.3715], ["Pt", "4i", 0.2531, 0, 0.8786], ["Pt", "4i", 0.5002, 0, 0.2499]], "relaxed_in": "r²SCAN", "starting_structure": "a calculated one from the Alexandria database"}, "values": {"sites": {"Ni": {"Vzz_1e21_V_per_m2": 6.16, "asymmetry": 0.18, "isotope": "61Ni", "quadrupole_coupling_size_MHz": 24.1, "highest_NQR_line_MHz": 12.1}, "Ru": {"Vzz_1e21_V_per_m2": 2.33, "asymmetry": 0.16, "isotope": "101Ru", "quadrupole_coupling_size_MHz": 25.9, "highest_NQR_line_MHz": 7.73}, "Pt1": {"Vzz_1e21_V_per_m2": -0.74, "asymmetry": 0.65, "Vzz_axis": "along its bonds to Ni and Pt"}, "Pt2": {"Vzz_1e21_V_per_m2": 0.71, "asymmetry": 0.64, "Vzz_axis": "along b"}, "Pt3": {"Vzz_1e21_V_per_m2": -3.37, "asymmetry": 0.03, "Vzz_axis": "at 35° to its shortest bond (to Pt)"}}}, "ground_state": {"method": "r²SCAN", "program": "our DFT code", "energy_above_hull_meV_per_atom": 36, "magnetic_order": "ferromagnetic"}, "notes_on_the_results": {"notes": ["By Löwdin's projections in our DFT code, Pt1's d orbitals hold 8.92 electrons, and dxy + dx²−y² − (dxz + dyz)/2 − dz² is −0.04, with z along the axis of Vzz; Pt2's d orbitals hold 8.95 electrons, and dxy + dx²−y² − (dxz + dyz)/2 − dz² is +0.01, with z along the axis of Vzz; Pt3's d orbitals hold 8.97 electrons, and dxy + dx²−y² − (dxz + dyz)/2 − dz² is +0.02, with z along the axis of Vzz. These counts move charge from anions to cations, so they compare only between sites with like neighbours, and to about 0.03 electron. A positive imbalance makes Vzz more positive, but uneven p orbitals, which aren't counted, often outweigh it.", "The gradient at Pt1, Pt2 and Pt3 is what is left of large parts that cancel.", "The gradient at Ni is less sure than the known error says. In our repeats of gradients over 0.3 × 10²¹ V/m² that passed our other checks, our DFT code's and VASP's sizes differed by over a quarter at 17 of 48 sites of Ni, against 4% of the sites of most other elements.", "At Ni and Ru, a coarser mesh of k-points may change the gradient by up to a quarter, or by 0.04 × 10²¹ V/m² where it is small.", "We haven't compared a gradient at Pt1, Pt2 and Pt3 with measurement, so the known error doesn't cover it."]}, "run_times": {"this_property": ["Our DFT code, r²SCAN single point with electric field gradients (8 atoms, 3,600 k-points, spin-polarised): 1.9 min on 16 vCPUs (Intel Xeon).", "Our DFT code, r²SCAN single point with electric field gradients on a coarser k-mesh as a check (8 atoms, 1,728 k-points, spin-polarised): 1.7 min on 16 vCPUs (Intel Xeon).", "Our DFT code, r²SCAN single point (8 atoms, 810 k-points, spin-polarised): 84 s on 16 vCPUs (AMD EPYC).", "Together these used 81 vCPU-minutes."]}}